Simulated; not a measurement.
{"formula": "TlCuHfS3", "space_group": "Cmcm", "property": "band gap", "method": {"name": "HSE06, without phonons or spin–orbit coupling, but for the values that name the coupling", "program": "dft", "known_error": "In our tests on nine compounds of Cu with an early transition metal, HSE06 was usually too wide, by 0.3 eV on average, and in two such oxides of Ag it was within 0.25."}, "notes": ["The change that spin–orbit coupling makes to the gap is from HSE06 made self-consistent with it.", "Coordinates of k are in the reciprocal axes of the conventional cell."], "structure": {"cell": {"a": 3.704, "b": 14.248, "c": 9.76}, "sites": [["Tl", "4c", 0, 0.2578, 0.25], ["Cu", "4c", 0, 0.5398, 0.25], ["Hf", "4a", 0, 0, 0], ["S", "4c", 0, 0.9409, 0.25], ["S", "8f", 0, 0.3795, 0.5486]], "relaxed_in": "r²SCAN", "starting_structure": "a calculated one from the Materials Project"}, "values": {"band_gap_eV": 1.75, "gap_type": "indirect, but nearly direct", "valence_top_at": "zone-boundary point k = (0, 1, 0)", "conduction_bottom_at": "Γ", "least_direct_gap_eV": 1.77, "least_direct_gap_at": "Γ", "band_gap_with_spin_orbit_eV": 1.74, "least_direct_gap_with_spin_orbit_eV": 1.76}, "ground_state": {"method": "r²SCAN", "program": "dft", "energy_above_hull_meV_per_atom": 0, "band_gap_eV": 1.05, "band_gap_with_spin_orbit_eV": 1.04, "magnetic_order": "none"}, "run_times": {"this_property": ["HSE06 single point with band energies (12 atoms, 81 k-points, bands at 6 k-points): 32 s on 16 vCPUs (AMD EPYC).", "HSE06 single point (12 atoms, 20 k-points): 13 s on 16 vCPUs (AMD EPYC).", "HSE06+SOC single point (12 atoms, 20 k-points): 73 s on 16 vCPUs (AMD EPYC).", "Together these used 31 vCPU-minutes."]}}